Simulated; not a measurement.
{"formula": "CaRu2Sb2", "space_group": "I4/mmm", "property": "orbital make-up of the electronic states", "method": {"name": "r²SCAN, with Löwdin's projections of the states", "program": "our DFT code", "known_error": "In our tests on 61 crystals, our DFT code and VASP agreed within 0.05 eV on a centre and 1 point on a share nine times in ten, but another choice of orbitals often changes a share by 10 to 60% of itself, and typically moves a centre by 0.1 eV, or by 0.3 for an early metal's d and 0.7 for a metal's p."}, "notes": ["Our DFT code projects the states on free atoms' orbitals, made orthogonal by Löwdin's method, and our own script averages over energy, so counts and shares are approximate.", "A shell's centre is the mean energy of the middle 80% of its filled states, over all its element's atoms, and its marks are the means around their 10% and 90% points. Its count includes its share of the bonds, so a formally empty shell has one too.", "Energies are from the Fermi level, and states are counted down to −12 eV, or −17 for Sb 5s and Sb 5p. A shell may have gaps between its marks, so its centre is a mean and needn't be a level. Weight in a distant band can pull a mark far out, and the centre too.", "Densities of states are of both spins, and are converged to about 5%, except beside narrow peaks and in dips. Those at the Fermi level are averaged over about 0.1 eV, so beside a steep edge they take in its tail.", "The rest of the states lies in shells that aren't named, such as most elements' outer s, or in no orbital, as between the atoms. Most metals' empty p shells aren't projected on, so their neighbours' counts and shares take in part of that weight.", "The empty d shell of Ca is projected on for the shares, and not for the counts.", "The d shell of Ca is wide enough to take in part of the neighbours' states, so its weight at the Fermi level can be too high.", "These states are calculated without spin–orbit coupling, which would split Sb 5p."], "structure": {"cell": {"a": 4.422, "c": 11.102}, "sites": [["Ca", "2a", 0, 0, 0], ["Ru", "4d", 0, 0.5, 0.25], ["Sb", "4e", 0, 0, 0.3668]], "relaxed_in": "r²SCAN", "starting_structure": "a calculated one from the Alexandria database"}, "values": {"filled_shells": {"Ru 4d": {"electrons_per_atom": 7.7, "centre_eV": -2.24, "lower_mark_eV": -4.6, "upper_mark_eV": -0.8}, "Sb 5s": {"electrons_per_atom": 1.6, "centre_eV": -10.38, "lower_mark_eV": -11.5, "upper_mark_eV": -5.9}, "Sb 5p": {"electrons_per_atom": 3.5, "centre_eV": -4.08, "lower_mark_eV": -5.7, "upper_mark_eV": -2.0}}, "states_at_the_fermi_level_per_eV_per_atom": 0.32, "mean_states_per_eV_per_atom_in_ranges_from_the_fermi_level": {"−1.5 to 0 eV": 0.89, "−0.3 to 0 eV": 0.34, "0 to 0.3 eV": 0.34, "0 to 1.5 eV": 0.58}, "shares_at_the_fermi_level_percent": {"Ru 4d": 54, "Sb 5p": 18, "Ca 3d": 11, "Sb 5s": 4, "the rest": 13}, "states_at_the_fermi_level_per_eV_per_atom_of_its_element": {"Ca 3d": 0.18, "Ru 4d": 0.44, "Sb 5s": 0.032, "Sb 5p": 0.15}}, "ground_state": {"method": "r²SCAN", "program": "our DFT code", "energy_above_hull_meV_per_atom": 80, "magnetic_order": "none"}, "notes_on_the_results": {"notes": ["Within 1.5 eV of the Fermi level the density of states, per eV and atom and averaged over about 0.1 eV, is highest (1.71) at −1.40 eV. It stays above half of that from −1.73 to −0.93 eV, which reaches beyond those 1.5 eV. Within 1.5 eV of the Fermi level it is lowest (0.32) at the Fermi level."]}, "run_times": {"this_property": ["Our DFT code, r²SCAN single point with density of states, 2 runs (5 atoms, 9×9×9 k-mesh, 16×16×16 k-mesh for the density of states): 29 to 31 s each on 4 vCPUs (AMD EPYC).", "Of these, the runs added for the analysis of the shells (methods run: r²SCAN) used 2.1 vCPU-minutes.", "Of these, the runs added for the analysis of the Fermi level (methods run: r²SCAN) used 1.9 vCPU-minutes.", "A calculation may also rest on runs that weren't added for it."]}}